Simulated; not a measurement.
{"formula": "C13H15BrO3", "space_group": "P2_1", "property": "band gap under pressure", "method": {"name": "r²SCAN+rVV10, from cells of slightly less and more volume with the shape and atoms relaxed, at 0 K", "program": "dft", "known_error": "In our tests of r²SCAN on nine mostly stiff crystals without moments, the gap's dE/d ln V was on average 1.0 eV from the measured one and its dE/dP 7 meV per GPa, though a soft crystal's error per GPa can be many times that."}, "notes": ["Its molecules, chains or layers are only weakly bound to one another, so the modulus, and any slope per GPa, is rough.", "The remaining notes are on the crystal's structure and ground state.", "In a crystal of molecules, the gap in r²SCAN+rVV10 was typically 35 to 45% narrower than by G₀W₀ in our tests."], "caution": "The crystal's structure or ground state is in some doubt; see the notes after the results.", "structure": {"cell": {"a": 11.331, "b": 4.719, "c": 12.423, "beta": 111.35}, "sites": [["C", "2a", 0.0803, -0.0796, 0.2312], ["C", "2a", 0.1967, 0.064, 0.2278], ["C", "2a", 0.226, 0, 0.1221], ["C", "2a", 0.2023, 0.1912, 0.7634], ["C", "2a", 0.2257, 0.1135, 0.6644], ["C", "2a", 0.2554, 0.3137, 0.4209], ["C", "2a", 0.2713, 0.2357, 0.3103], ["C", "2a", 0.2817, 0.3925, 0.8323], ["C", "2a", 0.3241, 0.225, 0.6357], ["C", "2a", 0.3432, 0.1441, 0.5253], ["C", "2a", 0.3811, 0.5062, 0.8066], ["C", "2a", 0.3794, 0.7094, 0.9692], ["C", "2a", 0.4052, 0.4259, 0.7103], ["H", "2a", 0.0027, 0.4827, 0.8439], ["H", "2a", 0.09, 0.6901, 0.2253], ["H", "2a", 0.0606, -0.0346, 0.309], ["H", "2a", 0.1468, 0.0599, 0.0434], ["H", "2a", 0.1258, 0.0976, 0.7837], ["H", "2a", 0.158, 0.285, 0.4162], ["H", "2a", 0.24, 0.7716, 0.1159], ["H", "2a", 0.3104, 0.112, 0.1226], ["H", "2a", 0.2775, 0.5386, 0.4391], ["H", "2a", 0.3201, 0.9192, 0.5089], ["H", "2a", 0.3529, 0.33, 0.2975], ["H", "2a", 0.3368, 0.9195, 0.9608], ["H", "2a", 0.4427, 0.6649, 0.0575], ["H", "2a", 0.4848, 0.5102, 0.6917], ["H", "2a", 0.4871, 0.3635, 0.5123], ["O", "2a", 0.2813, 0.4988, 0.9342], ["O", "2a", 0.4486, 0.6886, 0.8927], ["O", "2a", 0.4724, 0.172, 0.5369], ["Br", "2a", 0.1122, 0.8389, 0.5686]], "relaxed_in": "r²SCAN+rVV10", "starting_structure": "a measured one from the Crystallography Open Database"}, "values": {"gap_slope_with_pressure_meV_per_GPa": -103, "gap_slope_with_log_volume_eV": 1.03, "least_direct_gap_slope_with_log_volume_eV": 2.05, "hydrostatic_bulk_modulus_GPa": 10.0}, "ground_state": {"method": "r²SCAN+rVV10", "program": "dft", "energy_above_hull_meV_per_atom": 226, "band_gap_eV": 3.52, "magnetic_order": "none"}, "notes_on_the_results": {"notes": ["With 2% less and more volume (steps of 0.02 in ln V), and the shape and atoms relaxed, the pressure changes by +0.22 and −0.18 GPa, which is a bulk modulus of 10.0 GPa. Each 1% of volume changes a by 0.27%, b by 0.09% and c by 0.30%, and the angles too.", "The r²SCAN+rVV10 gap changes by −21 meV when squeezed and by +20 meV when stretched, so dE/d ln V is 1.03 eV and dE/dP is −103.1 meV per GPa.", "The least direct gap changes by −42 meV when squeezed and by +40 meV when stretched, so its dE/d ln V is 2.05 eV and its dE/dP is −206.1 meV per GPa.", "The remaining notes are on the crystal's structure and ground state.", "The crystal's relaxation moved far from the starting structure.", "Its volume ends 7% smaller than in the measured structure from which it began. The calculation leaves out thermal and zero-point expansion."]}, "run_times": {"this_property": ["r²SCAN+rVV10 relaxation in a fixed cell, 9 runs (64 atoms, 72 k-points): from 44 s (1 step) to 3.5 min (10 steps) on 16 vCPUs, summing to 19 min.", "r²SCAN+rVV10 single point with band energies, 3 runs (64 atoms, bands at 37 k-points): from 24 s (18 k-points) to 35 s (16 k-points) on 16 vCPUs (Intel Xeon), summing to 92 s.", "Together these used 5.6 vCPU-hours."]}}